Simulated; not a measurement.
{"series": "Capture at the levels of Sn_C–H_i in diamond", "what_changes": "the charge", "about": "These values are gathered from the members' own records, and the series may have further members that aren't given here. A pair of members is compared in the methods that have both. The methods disagree on it if two put it in opposite orders, each by more than any stated margin, and it's otherwise too close to tell if one is within that margin. Signs are counted likewise. A percentage is null where the mean size is within the margin. Agreement between methods doesn't show that they're right.", "quantities": [{"quantity": "the level above the valence band, in eV", "methods_and_checks": ["DFT, in supercells of 120 to 224 sites, with the screened hybrid HSE06, r²SCAN with 1/ε∞ of exact exchange (DD-r²SCAN), the middle-range hybrid HISS and plain r²SCAN. Each has its own band edges and its own curves, along the line between the two charges' minima. A small v is a vacancy. HSE06's levels passed their lab check, missing 55 measured ones, mostly in Si, Ge and GaN, by 0.13 eV on average (10% of the gap), while HISS's and r²SCAN's failed it. HSE06's differences within a host missed by 0.14 eV, nearly their own mean size, its only three in oxides were about 0.4 eV too shallow, and no gate oxide or silicon nitride was checked."], "members": [{"member": "(+1/0)", "note": "Its own record has further notes.", "HSE06": 2.85, "DD-r²SCAN": 2.78, "HISS": 3.06, "r²SCAN": 2.2}, {"member": "(0/-1)", "note": "Its own record has further notes.", "HSE06": 3.77, "DD-r²SCAN": 3.98, "HISS": 4.29, "r²SCAN": 3.24}], "agreement": {"margin": 0.03, "all methods": {"on_each_member's_sign": {"agree": 2, "disagree": 0}, "on_each_pair's_order": {"agree": 1, "disagree": 0}}, "DD-r²SCAN against HSE06": {"on_each_member's_sign": {"agree": 2, "disagree": 0}, "on_each_pair's_order": {"agree": 1, "disagree": 0}, "mean_difference": 0.07, "mean_absolute_difference_as_percent_of_the_mean_size": 4.2, "mean_absolute_difference_in_changes_between_members_as_percent_of_their_mean_size": 30.4}, "HISS against HSE06": {"on_each_member's_sign": {"agree": 2, "disagree": 0}, "on_each_pair's_order": {"agree": 1, "disagree": 0}, "mean_difference": 0.365, "mean_absolute_difference_as_percent_of_the_mean_size": 11.0, "mean_absolute_difference_in_changes_between_members_as_percent_of_their_mean_size": 33.7}, "r²SCAN against HSE06": {"on_each_member's_sign": {"agree": 2, "disagree": 0}, "on_each_pair's_order": {"agree": 1, "disagree": 0}, "mean_difference": -0.59, "mean_absolute_difference_as_percent_of_the_mean_size": 17.8, "mean_absolute_difference_in_changes_between_members_as_percent_of_their_mean_size": 13.0}}}, {"quantity": "the mean of the two charges' relaxation energies, in eV", "methods_and_checks": ["DFT, in supercells of 120 to 224 sites, with the screened hybrid HSE06, r²SCAN with 1/ε∞ of exact exchange (DD-r²SCAN), the middle-range hybrid HISS and plain r²SCAN. Each has its own band edges and its own curves, along the line between the two charges' minima. A small v is a vacancy. These missed their lab check: 20 in HSE06, mostly in GaN, were too large by 0.17 eV on average (53% of their mean), as an offset and not a factor, though changes within a host were good to 28%."], "members": [{"member": "(+1/0)", "note": "Its own record has further notes.", "HSE06": 1.18, "DD-r²SCAN": 1.25, "HISS": 1.34, "r²SCAN": 1.15}, {"member": "(0/-1)", "note": "Its own record has further notes.", "HSE06": 0.32, "DD-r²SCAN": 0.33, "HISS": 0.35, "r²SCAN": 0.29}], "agreement": {"margin": 0.03, "all methods": {"on_each_member's_sign": {"agree": 2, "disagree": 0}, "on_each_pair's_order": {"agree": 1, "disagree": 0}}, "DD-r²SCAN against HSE06": {"on_each_member's_sign": {"agree": 2, "disagree": 0}, "on_each_pair's_order": {"agree": 1, "disagree": 0}, "mean_difference": 0.04, "mean_absolute_difference_as_percent_of_the_mean_size": 5.3, "mean_absolute_difference_in_changes_between_members_as_percent_of_their_mean_size": 7.0}, "HISS against HSE06": {"on_each_member's_sign": {"agree": 2, "disagree": 0}, "on_each_pair's_order": {"agree": 1, "disagree": 0}, "mean_difference": 0.095, "mean_absolute_difference_as_percent_of_the_mean_size": 12.7, "mean_absolute_difference_in_changes_between_members_as_percent_of_their_mean_size": 15.1}, "r²SCAN against HSE06": {"on_each_member's_sign": {"agree": 2, "disagree": 0}, "on_each_pair's_order": {"agree": 1, "disagree": 0}, "mean_difference": -0.03, "mean_absolute_difference_as_percent_of_the_mean_size": 4.0, "mean_absolute_difference_in_changes_between_members_as_percent_of_their_mean_size": 0.0}}}]}